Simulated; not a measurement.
{"formula": "V3S5", "space_group": "P1", "property": "a calculation that gave no result", "of": {"calculation": "a slab", "settings": {"faces": 3, "most_electrons": 3000, "hybrid_electrons": 1200, "states": true, "thickness": 12, "hybrid": true}, "face": "(1 3 -1)", "cut": "1 of 2"}, "method": {"name": "a slab, for the crystal as relaxed in r²SCAN", "program": "dft"}, "notes": ["Those differ slightly, which adds to the error of any difference between the runs, and can by itself fail a check.", "The remaining notes are on the crystal's structure and ground state.", "r²SCAN can choose the wrong magnetic order, or give one to a crystal that really has none."], "caution": "The crystal's structure or ground state is in some doubt; see the notes after the results.", "structure": {"cell": {"a": 5.58, "b": 7.111, "c": 7.831, "alpha": 110.8, "beta": 97.17, "gamma": 104.93}, "sites": [["V", "1a", 0, 0, 0], ["V", "1a", 0.0706, 0.2906, 0.8007], ["V", "1a", 0.199, 0.3956, 0.3934], ["V", "1a", 0.4132, 0.8019, 0.7985], ["V", "1a", 0.6073, 0.1938, 0.1935], ["V", "1a", 0.7992, 0.5981, 0.5958], ["S", "1a", 0.0444, 0.652, 0.8917], ["S", "1a", 0.1025, 0.9419, 0.7042], ["S", "1a", 0.241, 0.0559, 0.2922], ["S", "1a", 0.3029, 0.3407, 0.1008], ["S", "1a", 0.4331, 0.4503, 0.6921], ["S", "1a", 0.4956, 0.7369, 0.498], ["S", "1a", 0.6396, 0.852, 0.0928], ["S", "1a", 0.7032, 0.1454, 0.8996], ["S", "1a", 0.8427, 0.2525, 0.4946], ["S", "1a", 0.9007, 0.5402, 0.3026]], "relaxed_in": "r²SCAN", "starting_structure": "a guess, made by putting other elements into another crystal's structure, and relaxing or resizing it with learned potentials"}, "ground_state": {"method": "r²SCAN", "program": "dft", "energy_above_hull_meV_per_atom": 56, "magnetic_order": "antiferromagnetic"}, "notes_on_the_results": {"notes": ["The slab of (1 3 -1) gave no values. A run needed more time or memory than it was given.", "The remaining notes are on the crystal's structure and ground state.", "Another structure of this formula, one from the Materials Project in space group P-1, lies 30 meV per atom below the crystal.", "Calculated moments can open a gap as narrow as this crystal's in one that is really a metal, as r²SCAN's do in TaSe₂, though a real gap may also be wider."]}, "run_times": {"this_calculation": ["The learned potential PET-OMat, first guess at the structure, which DFT may not use (32 atoms): 17 s on 4 vCPUs (AMD EPYC).", "The learned potential PET-OMat, screening and relaxations of candidate slabs, 5 runs: from 9 s (at most 96 atoms) to 5.4 min (at most 96 atoms, 12 faces) on 16 vCPUs, summing to 14 min.", "r²SCAN single point, with its SCF unconverged (96 atoms, 12 k-points, spin-polarised, cell with vacuum): 52 min on 16 vCPUs (AMD EPYC).", "r²SCAN single point, with its SCF unconverged, 7 runs (spin-polarised, cell with vacuum): from 1.9 h (288 atoms, 4 k-points) to 4.6 h (160 atoms, 28 k-points) on 32 vCPUs, summing to 21 h.", "r²SCAN single point, 3 runs (spin-polarised, cell with vacuum): from 64 min (160 atoms, 8 k-points) to 3.6 h (288 atoms, 4 k-points) on 32 vCPUs (AMD EPYC), summing to 5.9 h.", "r²SCAN single point, 2 runs (64 atoms, spin-polarised, cell with vacuum): 5.7 min (6 k-points) and 59 min (35 k-points) on 16 vCPUs (AMD EPYC).", "r²SCAN single point, 5 runs (spin-polarised): from 55 s (32 atoms, 64 k-points) to 7.4 min (32 atoms, 385 k-points) on 16 vCPUs (AMD EPYC), summing to 15 min.", "r²SCAN single point, 3 runs (spin-polarised, cell with vacuum): from 6.7 min (160 atoms, 8 k-points) to 11 min (96 atoms, 35 k-points) on 32 vCPUs (AMD EPYC), summing to 28 min.", "r²SCAN single point, out of memory, 6 runs (spin-polarised, cell with vacuum): from 4 s (96 atoms, 35 k-points) to 27 s (288 atoms, 12 k-points) on 32 vCPUs, summing to 52 s.", "r²SCAN single point, out of memory, 2 runs (160 atoms, 28 k-points, spin-polarised, cell with vacuum): 22 to 28 s each on 16 vCPUs (AMD EPYC).", "r²SCAN relaxation in a fixed cell (64 atoms, 6 k-points, spin-polarised, cell with vacuum, 5 steps): 22 min on 16 vCPUs (AMD EPYC).", "r²SCAN relaxation in a fixed cell (64 atoms, 20 k-points, spin-polarised, cell with vacuum, 6 steps): 87 min on 32 vCPUs (AMD EPYC).", "r²SCAN relaxation in a fixed cell, with its SCF unconverged (64 atoms, 20 k-points, spin-polarised, cell with vacuum, 3 steps): 1.8 h on 16 vCPUs (AMD EPYC).", "r²SCAN relaxation in a fixed cell (96 atoms, 20 k-points, spin-polarised, cell with vacuum, 5 steps): 11 min on 32 vCPUs (AMD EPYC).", "HSE06 single point with band energies, 2 runs (32 atoms, 18 k-points, spin-polarised): 3.0 min (bands at 7 k-points) and 4.5 min (bands at 6 k-points) on 32 vCPUs (AMD EPYC).", "PBEsol+U single point, 6 runs (32 atoms, 6 k-points, spin-polarised): 26 s to 1.7 min each on 4 vCPUs (AMD EPYC), summing to 5.6 min.", "PBEsol+U search for the lowest filling of the orbitals (32 atoms, 6 k-points, spin-polarised, light settings): 4.0 min on 4 vCPUs (AMD EPYC).", "PBEsol+U single point (32 atoms, 6 k-points, spin-polarised): 1.7 min on 4 vCPUs (AMD EPYC).", "HSE06 single point with band energies, with its SCF unconverged (32 atoms, 18 k-points, bands at 6 k-points, spin-polarised): 3.0 min on 32 vCPUs (AMD EPYC).", "HSE06 single point with band energies (32 atoms, 18 k-points, bands at 6 k-points, spin-polarised): 22 min on 32 vCPUs (AMD EPYC).", "r²SCAN single point with band energies, 2 runs (32 atoms, bands at 1 k-point, spin-polarised): 20 s (18 k-points) and 41 s (40 k-points) on 16 vCPUs (AMD EPYC).", "HSE06 single point, with its SCF unconverged (64 atoms, 6 k-points, spin-polarised, cell with vacuum): 8.3 min on 32 vCPUs (AMD EPYC).", "HSE06 single point, unfinished (64 atoms, 6 k-points, spin-polarised, cell with vacuum): 5.0 h on 32 vCPUs (AMD EPYC).", "Together these used 1173 vCPU-hours."]}}